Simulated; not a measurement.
{"formula": "Mg3Ga4Al", "space_group": "Pmma", "property": "plasma frequency and Fermi velocity", "method": {"name": "r²SCAN", "program": "The DFT code and BoltzTraP2 26.3.1", "known_error": "In our tests on 28 metals, its plasma frequencies missed the measured ones by 13% in the median and were mostly too high, most of all in the magnets Fe and FeSn, at 1.7 and 2.6 times the measured."}, "notes": ["BoltzTraP2 interpolated the bands from 5890 irreducible k-points. The sums over the Fermi surface are at 300 K, without spin–orbit coupling. The plasma frequency is Drude's, unscreened. All electrons are taken to have one mean free path λ, which isn't calculated. Correlations that make electrons heavier are left out."], "structure": {"cell": {"a": 9.64, "b": 6.02, "c": 4.979}, "sites": [["Mg", "2a", 0, 0, 0], ["Mg", "2e", 0.25, 0, 0.3867], ["Mg", "2f", 0.25, 0.5, 0.361], ["Ga", "4h", 0, 0.261, 0.5], ["Ga", "4k", 0.25, 0.262, 0.8688], ["Al", "2b", 0, 0.5, 0]], "relaxed_in": "r²SCAN", "starting_structure": "a calculated one from the Alexandria database"}, "values": {"plasma_frequency_eV": 7.77, "rms_fermi_velocity_1e5_m_per_s": 10.9, "resistivity_times_mean_free_path_1e-16_ohm_m2": 9.44, "lowest_plasma_frequency_eV": 7.43, "highest_plasma_frequency_eV": 8.18, "resistivity_times_mean_free_path_along_best_axis_1e-16_ohm_m2": 8.8, "resistivity_times_mean_free_path_along_worst_axis_1e-16_ohm_m2": 9.93}, "ground_state": {"method": "r²SCAN", "program": "dft", "energy_above_hull_meV_per_atom": 86, "magnetic_order": "none"}, "notes_on_the_results": {"notes": ["The plasma frequency is 8.18 eV along a, 7.68 along b and 7.43 along c, with a root mean square of 7.77. On their own k-mesh, these sums have 0.35 states per eV and atom at the Fermi level.", "The resistivity times λ is 8.80 × 10⁻¹⁶ Ω m² along a, 9.67 along b and 9.93 along c, with a harmonic mean of 9.44."]}, "run_times": {"this_property": ["r²SCAN single point with band energies, 15 runs (16 atoms, 150 k-points): from 11 s (bands at 56 k-points) to 65 s (bands at 1,472 k-points) on 16 vCPUs (AMD EPYC), summing to 8.2 min.", "BoltzTraP2, band interpolation and Boltzmann transport, 5 runs (16 atoms): from 15 s (10 bands, 132 irreducible k-points) to 46 s (10 bands, 2,177 irreducible k-points) on 4 vCPUs (AMD EPYC), summing to 1.9 min.", "BoltzTraP2, band interpolation and Boltzmann transport (16 atoms, 10 bands, 5,890 irreducible k-points): 2.0 min on 32 vCPUs (Intel Xeon).", "Together these used 3.4 vCPU-hours."]}}